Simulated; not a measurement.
{"formula": "NaTl2GdF6", "space_group": "I4/m", "property": "refractive index and optical absorption", "method": {"name": "r²SCAN by independent particles, moved to HSE06's gap, without excitons, local fields, phonons or spin–orbit coupling", "program": "dft", "known_error": "We have no test on magnets, and in our tests on 54 other crystals with direct gaps over 1.2 eV, it missed the refractive index measured below the gap by 3% on average."}, "notes": ["In a magnet one shift for all transitions is crude, and those within an ion's own shell, which colour many such crystals, are missing. If p, d or f levels of Tl form a band edge, spin–orbit coupling mixes them, which can shrink the spread between polarisations. r²SCAN misplaces the f levels of Gd, so the transitions from or to them are unreliable.", "Spin–orbit coupling, which is left out, narrows the band gap by an estimated 0.23 eV, and may move the onsets by as much.", "The onsets share the error of HSE06's gap. In our tests on ten halides of Tl or Pb, HSE06 without spin–orbit coupling missed the measured gap by 0.3 eV on average, either way.", "Coordinates of k are in the reciprocal axes of the conventional cell.", "The remaining notes are on the crystal's structure and ground state.", "Without spin–orbit coupling, the gap in r²SCAN of a halide of Tl or Pb is typically about 10% too narrow.", "With spin–orbit coupling a gap in r²SCAN is usually too narrow, so it needn't be nearer the real one than the gap without.", "r²SCAN can choose the wrong magnetic order, or give one to a crystal that really has none."], "caution": "The crystal's structure or ground state is in some doubt; see the notes after the results.", "values": {"refractive_index_at_long_wavelengths": 1.71, "electronic_permittivity": 2.94, "refractive_index_at_589_nm": 1.74, "birefringence_at_long_wavelengths": 0.0, "birefringence_at_589_nm": 0.002, "abbe_number": 35, "onset_of_direct_absorption_at_1_per_μm_eV": 5.4, "onset_above_band_gap_eV": 0.06, "onset_of_direct_absorption_at_10_per_μm_eV": 5.74, "direct_absorption_at_589_nm_per_μm": 0, "efficiency_of_an_ideal_solar_cell_0.5_μm_thick_by_direct_absorption_percent": 0.0}, "structure": {"cell": {"a": 6.219, "c": 9.008}, "sites": [["Na", "2a", 0, 0, 0], ["Tl", "4d", 0, 0.5, 0.25], ["Gd", "2b", 0, 0, 0.5], ["F", "4e", 0, 0, 0.254], ["F", "8h", 0.2013, 0.3059, 0]], "relaxed_in": "r²SCAN", "starting_structure": "a calculated one, made by putting other elements into a structure from the Materials Project or the Crystallography Open Database and relaxing it with the learned potential PET-OMat"}, "ground_state": {"method": "r²SCAN", "program": "dft", "energy_above_hull_meV_per_atom": 58, "magnetic_order": "ferromagnetic", "kind_of_order_is_decided_in_this_method": false}, "notes_on_the_results": {"notes": ["Every transition is moved up by 0.69 eV, which makes the least direct gap 5.35 eV, as in HSE06. That is also its band gap, to within 0.02 eV.", "The transition across r²SCAN's least direct gap, at the zone-boundary point k = (0.5, 0.5, 0), is allowed: its Kane energy 2|p|²/m is 3.16 eV, as a mean over polarisations (4.7 across c and 0.00 along c). That is summed over the 3 transitions within about 0.03 eV of the lowest. Another strong transition lies only 0.12 eV higher, and isn't counted.", "Some polarisation reaches 1 per μm at 5.38 eV, and at 5.94 eV all of them do, a spread of 0.56 eV. By axis, it is first reached at 5.38 eV across c and 5.94 eV along c.", "Up to 12 eV, the mean ε₂, smoothed by 0.1 eV, has peaks of 3.3 at 6.8 eV, 3.9 at 8.3 eV, 3.1 at 9.8 eV and 1.6 at 11.5 eV.", "The remaining notes are on the crystal's structure and ground state.", "The magnetic order is undecided, since the lowest states are too close to rank with confidence."]}, "run_times": {"this_property": ["HSE06 single point with band energies, 2 runs (10 atoms, 3×3×3 k-mesh, spin-polarised): 15 s (bands at 1 k-point) and 23 s (bands at 5 k-points) on 16 vCPUs (Intel Xeon).", "r²SCAN single point with independent-particle optics (10 atoms, 6×6×6 k-mesh, 99 bands, k·p interpolation between the k-points, spin-polarised): 1.8 min on 4 vCPUs (Intel Xeon).", "r²SCAN single point with independent-particle optics (10 atoms, 6×6×6 k-mesh, 1 k-point for the optics, 34 empty bands, spin-polarised): 59 s on 4 vCPUs (Intel Xeon).", "Together these used 21 vCPU-minutes."]}}